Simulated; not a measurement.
{"formula": "InOF", "space_group": "Fddd", "property": "Seebeck coefficient against doping and temperature", "of": {"carriers": "electrons"}, "method": {"name": "Boltzmann equation at a constant relaxation time, on r²SCAN's bands with spin–orbit coupling", "program": "The DFT code and BoltzTraP2 26.3.1"}, "notes": ["BoltzTraP2 interpolated the bands from 187 k-points that symmetry leaves distinct, and misses further points near the edges by about 1 meV.", "Each mass is that of one parabolic band with as many electrons and the same conductivity or Seebeck coefficient.", "The values without an axis are for grains of all orientations side by side.", "While one sign of carrier conducts, the coefficient depends on how the relaxation time changes with energy, and not on its length. The second set of values has scattering in proportion to the density of states, which in doped crystals missed measurements by more, nearly always falling short, and sometimes had the wrong sign.", "The highest power factor is sought among the dopings of 10¹⁷ to 10²¹ per cm³ that give the coefficient the carriers' own sign, and leave the Fermi level within 0.5 eV of the gap.", "Doping only moves the Fermi level in the static crystal's bands, which is crude at 10²¹ per cm³. Phonon drag and polarons are left out, and whether the crystal can be so doped or so heated isn't calculated.", "The remaining notes are on the crystal's structure and ground state.", "The gap of an oxide of Zn, Cd, In or tetravalent Sn in r²SCAN is often half the real one."], "caution": "Some of these results are doubtful; see the notes after them.", "values": {"net_doping_per_cm3": [1e+18, 1e+19, 1e+20, 1e+21], "seebeck_coefficient_microvolt_per_K": {"300 K": [-323, -144, -39, null], "600 K": [-413, -222, -75, null], "900 K": [-467, -273, -108, null]}, "seebeck_coefficient_with_scattering_by_density_of_states_microvolt_per_K": {"300 K": [-274, -106, -21, null], "600 K": [-364, -176, -45, null], "900 K": [-416, -223, -68, null]}, "seebeck_coefficient_by_axis_microvolt_per_K": {"a": {"300 K": [-323, -144, -38, null], "600 K": [-413, -222, -75, null], "900 K": [-467, -273, -107, null]}, "b": {"300 K": [-323, -143, -38, null], "600 K": [-413, -222, -75, null], "900 K": [-467, -273, -107, null]}, "c": {"300 K": [-324, -144, -39, null], "600 K": [-414, -223, -76, null], "900 K": [-468, -274, -108, null]}}, "conductivity_over_relaxation_time_1e18_per_ohm_m_s": {"300 K": [0.1, 1.0, 9.2, null], "600 K": [0.1, 0.99, 9.1, null], "900 K": [0.097, 0.96, 8.9, null]}, "conductivity_over_relaxation_time_by_axis_1e18_per_ohm_m_s": {"a": {"300 K": [0.11, 1.0, 9.3, null], "600 K": [0.1, 1.0, 9.2, null], "900 K": [0.098, 0.97, 9.0, null]}, "b": {"300 K": [0.11, 1.0, 9.4, null], "600 K": [0.1, 1.0, 9.2, null], "900 K": [0.099, 0.98, 9.1, null]}, "c": {"300 K": [0.1, 0.99, 9.0, null], "600 K": [0.097, 0.96, 8.9, null], "900 K": [0.094, 0.93, 8.7, null]}}, "fermi_level_above_the_conduction_band_bottom_eV": {"300 K": [-0.03, 0.05, 0.28, null], "600 K": [-0.12, 0.02, 0.27, null], "900 K": [-0.23, -0.03, 0.25, null]}, "conductivity_mass_in_electron_masses": {"300 K": [0.27, 0.28, 0.31, null], "600 K": [0.28, 0.28, 0.31, null], "900 K": [0.29, 0.29, 0.32, null]}, "seebeck_mass_in_electron_masses": {"300 K": [0.26, 0.27, 0.28, null], "600 K": [0.27, 0.27, 0.28, null], "900 K": [0.27, 0.27, 0.28, null]}, "highest_power_factor_over_relaxation_time_1e10_W_per_m_K2_s": {"300 K": 2.1, "600 K": 5.9, "900 K": 11}, "doping_at_that_power_factor_per_cm3": {"300 K": 1e+19, "600 K": 3e+19, "900 K": 7e+19}, "seebeck_coefficient_at_that_power_factor_microvolt_per_K": {"300 K": -131, "600 K": -133, "900 K": -133}, "gap_of_these_bands_eV": 2.14}, "structure": {"origin_choice": 2, "cell": {"a": 7.06, "b": 8.392, "c": 10.224}, "sites": [["In", "16f", 0.125, 0.4246, 0.125], ["O", "16g", 0.125, 0.125, 0.4884], ["F", "16c", 0, 0, 0]], "relaxed_in": "r²SCAN", "starting_structure": "a measured one from the Crystallography Open Database"}, "ground_state": {"method": "r²SCAN", "program": "dft", "energy_above_hull_meV_per_atom": 0, "magnetic_order": "none"}, "notes_on_the_results": {"notes": ["The bands have a gap of 2.14 eV, against a gap of 2.14 eV without spin–orbit coupling.", "Within 0.3 eV of their bottom, the conduction bands have minima at Γ (one valley).", "A null Seebeck coefficient at one doping is where the Fermi level would lie over 0.5 eV beyond the gap, which wasn't calculated."], "on_the_method": {"known_error": "In our only tests with gaps over 1 eV in r²SCAN, on three oxides and TiCoSb, whose gaps reach 2.2 eV, it fell short of all 14 measured coefficients, typically by a third."}}, "run_times": {"this_property": ["r²SCAN+SOC single point with band energies, 3 runs (12 atoms, 75 k-points): from 10 s (bands at 27 k-points) to 18 s (bands at 126 k-points) on 16 vCPUs (AMD EPYC), summing to 42 s.", "BoltzTraP2, band interpolation and Boltzmann transport (12 atoms, 7 bands, 187 irreducible k-points): 5 s on 4 vCPUs (AMD EPYC).", "BoltzTraP2, band interpolation and search for valleys (12 atoms, 7 bands, 187 irreducible k-points): 3 s on 4 vCPUs (AMD EPYC).", "Together these used 12 vCPU-minutes."]}}